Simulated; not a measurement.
{"material": "amorphous SiO₂/largely crystalline HfO₂ with an oxide layer of 75% La and 25% Al", "family": "dipole layers between amorphous silica and largely crystalline hafnia", "design": {"dopant": "La", "codopant": "Al", "share": 25}, "added_cations_1e14_per_cm2": {"Al": 1.81, "La": 5.44}, "method": "Learned potentials made this structure. NEP89 quenched the two films, and PET-MAD relaxed them, and then, with every mass set to 25 u, melted the middle of the stack at 5000 K, held it at 3200 K for 4.5 ps, cooled it to 1400 K in 9 ps and then to 100 K, and relaxed it. r²SCAN at 500 eV (PAW, Γ point, dipole correction) then relaxed it for up to 12 steps, towards 0.12 eV/Å. Atoms tagged 0 stayed where the potentials put them, and those tagged 2 moved as one body. The undoped stacks' and crystalline oxides' values were calculated beforehand in the DFT code, with the same PAW files. A threshold shift is the vacuum step of a blank, which is the same stack with a layer of HfO₂, less this stack's.", "check_against_measurements": "This method missed its check: for six elements, differences between mean shifts were 0.32 V off, where 0.25 was allowed and predicting no change gives 0.44. That supports a large change's direction, and not its size. The other quantities are unchecked. Measured with Al alone, in other stacks: +40 mV for each 10¹⁴/cm² (Suarez-Segovia et al., IEEE Electron Device Letters), and +0.12 V for 0.56 nm of its oxide (Zheng et al., IEEE Transactions on Electron Devices, 2022).", "limits": "There is no silicon channel, gate metal or fixed charge, and the layer was put at the interface by hand. The potentials have no explicit long-range electrostatics. PET-MAD's energies favour large dipoles more than r²SCAN's do, so it probably exaggerates differences between layers. The slab's free faces can set its gap. The melt's height is fixed by an assumed volume for each oxide, which the added thickness mostly repeats.", "note": "This is one small glass. Its step scatters from glass to glass by 0.6 to 1.2 V, depending on the layer, so only the mean of many is a prediction. A state's shares are as the DFT code divides it among the atoms, and another division would give other shares.", "zero_of_the_shifts": "The blank only adds HfO₂ to HfO₂, which should shift nothing, yet its vacuum step lies 0.26 ± 0.05 V from that of the stack with no layer, for an unknown cause. So the zero of these shifts is unsure by about that much, and those from the blank were mostly more negative than the measured ones.", "threshold_shift_of_all_cells_V": {"mean": -0.486, "standard_error": 0.073, "cells": 128, "mean_from_the_stack_with_no_layer": -0.221}, "r2SCAN": {"vacuum_step_hafnia_less_silica_eV": -0.867, "slab_gap_eV": 4.118, "highest_filled_state_shares": {"O": 0.9, "Si": 0.01, "Hf": 0.0, "La": 0.06, "Al": 0.02}, "lowest_empty_state_shares": {"O": 0.42, "Si": 0.0, "Hf": 0.57, "La": 0.01, "Al": 0.0}, "threshold_shift_V": -0.132, "largest_force_left_eV_per_angstrom": 0.384, "dopants": {"Al": {"effective_coordination_number": 3.91, "oxygen_bond_angstrom": 1.764, "share_of_its_oxygens_on_Si": 0.5, "share_of_its_oxygens_on_Hf": 0.38}, "La": {"effective_coordination_number": 4.98, "oxygen_bond_angstrom": 2.411, "share_of_its_oxygens_on_Si": 0.44, "share_of_its_oxygens_on_Hf": 0.56}}, "Si_O_Si_bridges": 41, "oxygens_on_one_Si": 13, "O_O_bonds": 0}, "structure_from_the_learned_potentials": {"cell_angstrom": [10.5, 10.5, 30.0], "elements": "O O Si Si Si Si O Si O O O Si O O O O O O O O Si Si Si Si O O O O O O O Si O O O O O O Si O Si O O O Si Si Si Si O O Si Si Si O O O Si O O O O O O Si Si Si O O O O O O Hf O O O Hf O Hf O O Hf Hf O Hf O O O O Hf O Hf Hf O O O O O O O O O O O O O O O O Hf O O Hf Hf O Hf O O O O Hf Hf Hf O Hf Hf Hf Hf O O O O O O Hf O O O O Hf Hf O O Hf La La O O O O La O O O O La O La O O Al O Al La", "tags": "01000011111001110101001001000010001001101101101111101111101100010011000011211122222122212221112211222121211111121222211212121221121122211211212111111111111111111111", "positions_angstrom": [[1.488, 1.186, 7.272], [3.595, 1.493, 10.17], [5.208, 3.607, 6.616], [2.001, 6.512, 8.837], [0.108, 1.765, 7.967], [2.524, 10.424, 7.046], [9.455, 1.81, 12.024], [0.205, 9.466, 12.021], [3.463, 4.086, 10.735], [3.929, 2.252, 12.651], [7.854, 5.572, 11.736], [10.142, 4.735, 8.266], [2.964, 9.984, 8.565], [9.696, 9.221, 10.761], [4.652, 9.514, 10.455], [1.25, 8.258, 12.347], [0.076, 7.246, 5.473], [7.505, 7.624, 16.239], [6.92, 10.474, 6.485], [5.745, 1.61, 14.597], [5.449, 0.636, 6.819], [6.545, 5.991, 6.758], [3.474, 5.65, 11.2], [3.738, 6.014, 6.481], [5.057, 3.62, 8.233], [6.448, 3.808, 10.407], [7.717, 6.801, 6.002], [5.443, 2.107, 6.139], [2.614, 6.814, 5.649], [1.752, 9.341, 6.114], [2.629, 6.733, 10.302], [5.653, 4.68, 9.296], [9.348, 0.839, 7.457], [1.266, 7.563, 7.841], [8.53, 7.154, 9.834], [9.539, 5.99, 7.446], [3.376, 6.123, 8.066], [7.224, 9.056, 14.239], [9.039, 5.832, 10.629], [9.103, 8.836, 6.588], [6.344, 4.804, 14.65], [0.147, 1.721, 9.566], [10.342, 3.314, 7.486], [1.073, 0.245, 11.572], [6.448, 4.834, 11.684], [9.23, 7.217, 6.402], [3.112, 2.563, 11.296], [4.681, 1.063, 13.508], [5.17, 5.771, 10.787], [9.135, 4.61, 9.545], [0.31, 1.657, 11.198], [4.172, 0.146, 9.444], [6.445, 7.893, 15.018], [4.932, 8.254, 12.708], [10.435, 6.006, 11.345], [9.411, 0.1, 20.868], [5.625, 9.31, 11.745], [7.96, 9.428, 8.682], [1.522, 2.705, 11.537], [7.116, 8.988, 11.174], [6.523, 4.466, 6.19], [3.907, 4.44, 6.053], [3.986, 0.092, 6.299], [8.306, 8.731, 10.106], [1.427, 7.761, 6.224], [8.323, 10.082, 7.255], [5.974, 4.277, 13.083], [3.565, 0.108, 14.168], [5.176, 6.732, 6.291], [1.083, 5.178, 8.877], [6.45, 5.825, 8.409], [5.37, 0.556, 8.438], [7.688, 4.511, 19.982], [0.593, 1.622, 19.219], [7.548, 4.321, 22.705], [5.954, 7.071, 18.522], [4.206, 10.138, 19.822], [8.366, 6.616, 20.008], [7.549, 8.102, 24.084], [0.553, 6.855, 22.503], [4.048, 4.326, 22.715], [5.799, 5.437, 22.988], [4.047, 8.104, 24.09], [4.051, 1.587, 19.187], [5.799, 0.193, 22.997], [0.548, 4.326, 22.714], [9.298, 1.556, 24.477], [9.964, 7.397, 17.308], [2.297, 1.56, 24.484], [4.048, 2.856, 24.108], [5.799, 1.558, 24.474], [0.646, 10.199, 19.942], [6.895, 7.891, 20.628], [0.138, 3.517, 16.964], [2.299, 9.253, 24.521], [2.298, 4.005, 24.527], [5.283, 4.322, 15.726], [3.393, 7.81, 18.434], [9.295, 4.001, 24.526], [0.551, 9.58, 22.704], [4.041, 1.607, 22.521], [1.342, 9.974, 18.059], [2.297, 6.81, 24.468], [5.054, 9.919, 18.03], [7.547, 1.603, 22.519], [2.237, 3.18, 21.012], [7.756, 8.916, 19.176], [5.905, 5.806, 20.832], [7.823, 4.219, 15.042], [0.423, 6.341, 20.412], [0.749, 4.681, 19.29], [4.036, 6.856, 22.504], [8.116, 7.108, 18.027], [0.55, 8.103, 24.089], [5.8, 9.249, 24.516], [2.298, 0.199, 23.002], [7.548, 9.576, 22.698], [1.354, 8.801, 15.706], [4.926, 8.298, 20.528], [4.047, 9.58, 22.704], [1.415, 7.966, 17.498], [0.548, 2.856, 24.109], [4.115, 3.051, 20.431], [9.3, 6.806, 24.456], [0.323, 3.048, 20.583], [9.298, 5.436, 22.988], [2.298, 5.443, 22.993], [4.13, 6.481, 19.948], [9.531, 4.895, 21.034], [5.802, 4.003, 24.527], [9.262, 1.595, 15.66], [2.389, 10.37, 20.838], [5.797, 6.809, 24.455], [0.55, 1.608, 22.522], [7.548, 2.854, 24.105], [2.341, 6.088, 20.854], [8.831, 2.881, 19.881], [9.297, 9.246, 24.514], [8.034, 4.979, 18.021], [8.637, 3.322, 16.619], [9.3, 0.193, 22.997], [4.995, 8.121, 15.793], [7.547, 6.849, 22.5], [1.899, 4.348, 17.638], [0.94, 1.227, 16.585], [7.536, 1.014, 19.628], [9.845, 9.723, 13.371], [2.695, 2.718, 16.771], [3.738, 4.571, 19.055], [5.779, 0.173, 20.885], [9.661, 7.872, 14.885], [6.158, 3.21, 20.255], [2.827, 5.954, 12.63], [2.005, 6.106, 16.895], [5.725, 0.307, 12.438], [5.02, 2.278, 16.742], [0.601, 8.1, 19.597], [3.105, 8.366, 14.095], [6.411, 6.413, 14.321], [7.259, 2.223, 17.532], [1.062, 6.473, 12.544], [0.442, 6.355, 14.125], [4.958, 8.228, 17.579], [8.09, 0.838, 13.683]]}, "structure_after_r2SCAN": {"cell_angstrom": [10.5, 10.5, 30.0], "elements": "O O Si Si Si Si O Si O O O Si O O O O O O O O Si Si Si Si O O O O O O O Si O O O O O O Si O Si O O O Si Si Si Si O O Si Si Si O O O Si O O O O O O Si Si Si O O O O O O Hf O O O Hf O Hf O O Hf Hf O Hf O O O O Hf O Hf Hf O O O O O O O O O O O O O O O O Hf O O Hf Hf O Hf O O O O Hf Hf Hf O Hf Hf Hf Hf O O O O O O Hf O O O O Hf Hf O O Hf La La O O O O La O O O O La O La O O Al O Al La", "tags": "01000011111001110101001001000010001001101101101111101111101100010011000011211122222122212221112211222121211111121222211212121221121122211211212111111111111111111111", "positions_angstrom": [[1.488, 1.186, 7.272], [3.604, 1.499, 10.162], [5.208, 3.607, 6.616], [2.001, 6.512, 8.837], [0.108, 1.765, 7.967], [2.524, 10.424, 7.046], [9.49, 1.82, 11.979], [0.254, 9.491, 12.02], [3.474, 4.093, 10.699], [3.978, 2.289, 12.639], [7.857, 5.599, 11.715], [10.142, 4.735, 8.266], [2.964, 9.984, 8.565], [9.719, 9.232, 10.782], [4.673, 9.517, 10.441], [1.241, 8.244, 12.38], [0.076, 7.246, 5.473], [7.7, 7.614, 16.092], [6.92, 10.474, 6.485], [5.771, 1.6, 14.611], [5.449, 0.636, 6.819], [6.545, 5.991, 6.758], [3.484, 5.653, 11.185], [3.738, 6.014, 6.481], [5.057, 3.62, 8.233], [6.458, 3.817, 10.409], [7.717, 6.801, 6.002], [5.443, 2.107, 6.139], [2.614, 6.814, 5.649], [1.752, 9.341, 6.114], [2.636, 6.743, 10.298], [5.653, 4.68, 9.296], [9.348, 0.839, 7.457], [1.266, 7.563, 7.841], [8.56, 7.17, 9.825], [9.539, 5.99, 7.446], [3.376, 6.123, 8.066], [7.367, 9.056, 14.113], [9.055, 5.844, 10.622], [9.103, 8.836, 6.588], [6.405, 4.841, 14.648], [0.179, 1.734, 9.559], [10.342, 3.314, 7.486], [1.128, 0.249, 11.526], [6.46, 4.845, 11.683], [9.23, 7.217, 6.402], [3.143, 2.572, 11.289], [4.702, 1.085, 13.51], [5.177, 5.77, 10.782], [9.137, 4.617, 9.544], [0.357, 1.663, 11.182], [4.172, 0.146, 9.444], [6.586, 7.921, 14.933], [4.997, 8.238, 12.65], [10.45, 6.005, 11.342], [9.811, 0.189, 20.84], [5.661, 9.336, 11.722], [7.96, 9.428, 8.682], [1.555, 2.713, 11.558], [7.15, 9.027, 11.158], [6.523, 4.466, 6.19], [3.907, 4.44, 6.053], [3.986, 0.092, 6.299], [8.337, 8.746, 10.103], [1.427, 7.761, 6.224], [8.323, 10.082, 7.255], [6.026, 4.279, 13.089], [3.549, 0.142, 14.124], [5.176, 6.732, 6.291], [1.083, 5.178, 8.877], [6.45, 5.825, 8.409], [5.37, 0.556, 8.438], [8.105, 4.763, 20.06], [1.14, 1.799, 19.349], [8.035, 4.473, 22.703], [6.029, 7.083, 18.129], [4.638, 10.216, 19.855], [8.403, 6.864, 19.958], [8.036, 8.254, 24.082], [1.04, 7.007, 22.5], [4.535, 4.479, 22.712], [6.286, 5.59, 22.986], [4.534, 8.257, 24.087], [4.728, 1.69, 19.376], [6.286, 0.346, 22.994], [1.036, 4.478, 22.712], [9.785, 1.708, 24.474], [10.089, 7.578, 17.28], [2.784, 1.713, 24.482], [4.535, 3.009, 24.106], [6.286, 1.71, 24.472], [1.031, 10.365, 19.881], [7.313, 8.376, 20.732], [0.335, 3.564, 16.886], [2.786, 9.405, 24.518], [2.785, 4.158, 24.525], [5.375, 4.333, 15.739], [3.546, 7.952, 18.341], [9.782, 4.153, 24.524], [1.038, 9.732, 22.702], [4.528, 1.76, 22.519], [1.281, 10.156, 17.911], [2.784, 6.963, 24.465], [5.142, 10.059, 17.948], [8.034, 1.755, 22.517], [2.751, 3.366, 21.113], [7.909, 9.087, 19.009], [6.21, 5.835, 20.803], [7.912, 4.318, 15.015], [1.038, 6.498, 20.422], [1.223, 4.766, 19.307], [4.523, 7.008, 22.501], [8.22, 7.242, 17.978], [1.037, 8.255, 24.087], [6.288, 9.401, 24.514], [2.786, 0.351, 23.0], [8.036, 9.728, 22.696], [1.539, 8.897, 15.645], [5.365, 8.34, 20.346], [4.534, 9.732, 22.702], [1.554, 8.086, 17.465], [1.035, 3.008, 24.106], [4.608, 3.284, 20.477], [9.787, 6.958, 24.454], [0.834, 3.201, 20.633], [9.785, 5.589, 22.986], [2.785, 5.595, 22.991], [4.653, 6.5, 19.649], [9.967, 5.338, 20.994], [6.288, 4.155, 24.524], [9.418, 1.722, 15.527], [2.822, 10.43, 20.778], [6.284, 6.961, 24.452], [1.037, 1.76, 22.519], [8.035, 3.006, 24.102], [2.918, 6.202, 20.812], [9.329, 3.138, 20.041], [9.784, 9.398, 24.512], [8.34, 5.091, 18.054], [8.836, 3.443, 16.554], [9.787, 0.345, 22.995], [5.16, 8.309, 15.667], [8.034, 7.002, 22.498], [2.047, 4.364, 17.532], [1.173, 1.216, 16.187], [7.93, 1.344, 19.708], [9.957, 9.839, 13.386], [2.883, 2.68, 16.755], [4.215, 4.572, 18.952], [6.378, 0.007, 20.902], [9.803, 7.941, 14.867], [6.68, 3.331, 20.382], [2.842, 5.937, 12.618], [2.112, 6.186, 16.917], [5.738, 0.322, 12.433], [5.216, 2.307, 16.84], [0.97, 8.237, 19.573], [3.219, 8.335, 14.063], [6.384, 6.439, 14.289], [7.544, 2.352, 17.549], [1.073, 6.449, 12.558], [0.468, 6.296, 14.138], [5.041, 8.386, 17.432], [8.15, 0.889, 13.663]]}, "run_times": ["melt and quench of 2 cells with the learned potential PET-MAD, 64 runs (164 atoms): 2,437 to 4,564 s each on 4 vCPUs (AMD EPYC, Intel Xeon).", "r²SCAN relaxation, 128 runs (164 atoms): 139 to 1,220 s each on 16 vCPUs (AMD EPYC, Intel Xeon).", "HSE06 single point, 4 runs (164 atoms): 522 to 1,167 s each on 16 vCPUs (AMD EPYC, Intel Xeon)."]}